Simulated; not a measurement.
{"formula": "BaGe2P2", "space_group": "P4_2mc", "property": "vacancy", "of": {"defect": "Ba vacancy", "site": ["Ba", "2a", 0, 0, 0], "charge": 0}, "method": {"name": "r²SCAN supercell, relaxed in a fixed cell", "program": "dft", "known_error": "In 25 pure metals the vacancy's energy was 0.3 eV from the measured one on average and up to 1.1 eV off, and five vacancies other than O's in compounds with a gap were 0.2 to 1.1 eV too low; no alloy or metallic compound was checked, and of magnetic compounds only two oxides, whose O vacancies were 0.3 and 0.9 eV too high."}, "notes": ["It is in a supercell of 60 atoms that repeats every 10.8 Å.", "In the compound the chemical potential of Ba is at most its element's, and wherever it is lower, the vacancy costs less by as much.", "This functional tends to spread holes that may really be localised, with a distortion and a deep level, and no starting structure was made to localise a single one.", "Only the neutral defect was calculated, though in a crystal with a gap a charged one may cost less.", "An element's sites are numbered in the order in which the structure lists them."], "caution": "Some of these results are doubtful; see the notes after them.", "structure": {"cell": {"a": 7.66, "c": 8.54}, "sites": [["Ba", "2a", 0, 0, 0], ["Ba", "2c", 0, 0.5, 0.0287], ["Ge", "4e", 0.1666, 0.5, 0.6174], ["Ge", "4e", 0.3321, 0.5, 0.369], ["P", "8f", 0.2349, 0.2503, 0.7588]], "relaxed_in": "r²SCAN", "starting_structure": "a measured one from the Crystallography Open Database"}, "values": {"formation_energy_with_its_atom_put_in_its_element_eV": 4.18, "the_same_with_no_atom_moved_eV": 4.58, "element_as": "bcc Ba (space group Im-3m)", "change_of_net_moment_muB": 0.0}, "ground_state": {"method": "r²SCAN", "program": "dft", "energy_above_hull_meV_per_atom": 0, "magnetic_order": "none"}, "notes_on_the_results": {"notes": ["Of the sites that DFT relaxed, the cheapest is Ba1.", "Relaxing moves the nearest atoms: 8 P by 0.05 Å outwards on average; 2 Ba by 0.38 Å inwards.", "The crystal's gap in r²SCAN is 0.87 eV, and the vacancy leaves 2.0 holes in the valence band or near it. Electrons or holes crowd the band of so small a cell, and an estimate of that, 0.66 eV, has been taken off the energy. Even so, the vacancy's energy can lie 0.5 eV from a lone one's.", "One Ba lies 8.6 Å away, about as far as the supercell reaches, yet its bond to one Ba, which is 7.7 Å from the defect, goes from 3.84 to 3.94 Å. So the distortion may be that of the defect and its copies together, and a lone one's may differ. A learned potential (PET-OMat) gave DFT its first guesses, and found no other low minimum by pushing the atoms around this vacancy. From the undistorted crystal, DFT reached the same energy. Eight further starting structures for DFT had a new bond between two of the vacancy's anions. Those gave no clearly lower form. Also relaxed: Ba2 from its first guess, 0.47 eV higher (its largest move is Ba's 0.44 Å); Ba2 from a starting structure with bonded anions, 1.32 eV higher (its largest move is P's 0.93 Å and its shortest new contact is P–P at 2.25 Å); Ba2 from a starting structure with bonded anions, 1.44 eV higher (its largest move is P's 1.00 Å and its shortest new contact is P–P at 2.31 Å).", "The remaining notes are on the crystal's structure and ground state.", "At its size, the gap in r²SCAN is typically 20 to 40% too narrow, by our tests, and can be under half the real one."]}, "run_times": {"this_property": ["The learned potential PET-OMat, relaxations of a supercell with a vacancy (59 atoms, 2 defect positions): 34 s on 16 vCPUs (AMD EPYC).", "r²SCAN relaxation in a fixed cell, 13 runs (9 k-points): from 55 s (60 atoms, 5 steps) to 1.8 min (59 atoms, 7 steps) on 16 vCPUs (Intel Xeon), summing to 17 min.", "r²SCAN single point, 27 runs (59 atoms): from 41 s (9 k-points) to 2.9 min (9 k-points, spin-polarised) on 16 vCPUs (Intel Xeon), summing to 45 min.", "r²SCAN single point, 2 runs (20 atoms): 29 s (27 k-points) and 83 s (108 k-points) on 4 vCPUs (Intel Xeon).", "Together these used 17 vCPU-hours.", "Its runs, timed or not, include those on the perfect crystal, but not any shared ones behind its element's energy."]}}